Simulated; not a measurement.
{"series": "CCH2CH2C* + O* → CCH2CHC* + OH*, on the clean faces of conductors", "what_changes": "the face", "about": "These values are gathered from the members' own records, and the series may have further members that aren't given here. A pair of members is compared in the methods that have both. The methods disagree on it if two put it in opposite orders, each by more than any stated margin, and it's otherwise too close to tell if one is within that margin. Signs are counted likewise. A percentage is null where the mean size is within the margin. Agreement between methods doesn't show that they're right.", "quantities": [{"quantity": "the reaction's energy, in eV", "methods_and_checks": ["Plane-wave PAW DFT. rev-vdW-DF2 made the structures and vibrations, from starts that learned potentials proposed, and r²SCAN+rVV10, optB88-vdW and RPBE are single points on those structures. optB88-vdW is close kin to rev-vdW-DF2, so their agreement shows little, and RPBE has no dispersion, so it binds large fragments too weakly. A star marks what is adsorbed. Each fragment is alone in its cell on a clean face, where a film that grows is crowded and rough. Energies are electronic, with no zero-point energy unless they say so. Against 9 binding energies of H, O and small molecules on Ru, Rh and Ir, derived from measurements, the mean absolute error was 0.33 eV (29% of the mean size) in rev-vdW-DF2, 0.49 (43%) in r²SCAN+rVV10, 0.33 (29%) in optB88-vdW and 0.29 (25%) in RPBE. In rev-vdW-DF2, all of them were too strong. RPBE's error is mostly that of NH₃ and two alkanes, which it binds too weakly or not at all. In rev-vdW-DF2, 7 differences between them of over 0.2 eV (0.61 on average) were 25% off, and 100% had the right sign. So rev-vdW-DF2 missed our pass mark (0.2 eV and 25%, with differences under 50% off and 85% right in sign). Trends between faces are barely tested. No measured case had a halogen, a precursor or a large ligand, or was on Mo or a compound."], "members": [{"member": "Ir(111)", "rev-vdW-DF2": 0.54, "r²SCAN+rVV10": 0.45, "optB88-vdW": 0.6, "RPBE": 0.63}, {"member": "Ir(211)", "rev-vdW-DF2": 0.23, "r²SCAN+rVV10": 0.17, "optB88-vdW": 0.27, "RPBE": 0.24}, {"member": "Ru(0001)", "rev-vdW-DF2": 0.52, "r²SCAN+rVV10": 0.5, "optB88-vdW": 0.58, "RPBE": 0.64}], "agreement": {"margin": 0.05, "all methods but RPBE": {"on_each_member's_sign": {"agree": 3, "disagree": 0}, "on_each_pair's_order": {"agree": 2, "disagree": 0, "too_close_to_tell": 1}}, "all methods": {"on_each_member's_sign": {"agree": 3, "disagree": 0}, "on_each_pair's_order": {"agree": 2, "disagree": 0, "too_close_to_tell": 1}}, "r²SCAN+rVV10 against rev-vdW-DF2": {"on_each_member's_sign": {"agree": 3, "disagree": 0}, "on_each_pair's_order": {"agree": 2, "disagree": 0, "too_close_to_tell": 1}, "mean_difference": -0.0567, "mean_absolute_difference_as_percent_of_the_mean_size": 13.2, "mean_absolute_difference_in_changes_between_members_as_percent_of_their_mean_size": 22.6}, "optB88-vdW against rev-vdW-DF2": {"on_each_member's_sign": {"agree": 3, "disagree": 0}, "on_each_pair's_order": {"agree": 2, "disagree": 0, "too_close_to_tell": 1}, "mean_difference": 0.0533, "mean_absolute_difference_as_percent_of_the_mean_size": 12.4, "mean_absolute_difference_in_changes_between_members_as_percent_of_their_mean_size": 6.5}, "RPBE against rev-vdW-DF2": {"on_each_member's_sign": {"agree": 3, "disagree": 0}, "on_each_pair's_order": {"agree": 2, "disagree": 0, "too_close_to_tell": 1}, "mean_difference": 0.0733, "mean_absolute_difference_as_percent_of_the_mean_size": 17.1, "mean_absolute_difference_in_changes_between_members_as_percent_of_their_mean_size": 35.5}}}, {"quantity": "the barrier, as the rise from the reactants to the highest of them, the top and the products, in eV", "methods_and_checks": ["Plane-wave PAW DFT. rev-vdW-DF2 made the structures and vibrations, from starts that learned potentials proposed, and r²SCAN+rVV10, optB88-vdW and RPBE are single points on those structures. optB88-vdW is close kin to rev-vdW-DF2, so their agreement shows little, and RPBE has no dispersion, so it binds large fragments too weakly. A star marks what is adsorbed. Each fragment is alone in its cell on a clean face, where a film that grows is crowded and rough. Energies are electronic, with no zero-point energy unless they say so. Against 15 barriers of small molecules on Ru, Rh, Ir and NiAl, derived from measurements (three are those of functionals that match molecular beams, one of them RPBE), the mean absolute error was 0.41 eV (46% of the mean size) in rev-vdW-DF2, 0.50 (55%) in r²SCAN+rVV10, 0.35 (39%) in optB88-vdW and 0.16 (18%) in RPBE. On average rev-vdW-DF2 put the 7 from the gas 0.56 eV (77%) too low, the 5 splittings on the surface 0.29 eV (31%) too low and the 3 recombinations 0.28 eV (22%) too high. In rev-vdW-DF2, 29 differences between them of over 0.2 eV (0.87 on average) were 58% off, and 86% had the right sign. So rev-vdW-DF2 missed our pass mark (0.2 eV and 25%, with differences under 50% off and 85% right in sign). RPBE met it. Trends between faces are barely tested. No measured case had a halogen, a precursor or a large ligand, or was on Mo or a silicide."], "members": [{"member": "Ir(111)", "rev-vdW-DF2": 1.65, "r²SCAN+rVV10": 1.72, "optB88-vdW": 1.72, "RPBE": 1.8}, {"member": "Ir(211)", "rev-vdW-DF2": 1.32, "r²SCAN+rVV10": 1.39, "optB88-vdW": 1.37, "RPBE": 1.46}, {"member": "Ru(0001)", "rev-vdW-DF2": 1.53, "r²SCAN+rVV10": 1.62, "optB88-vdW": 1.62, "RPBE": 1.66}], "agreement": {"margin": 0.05, "all methods but RPBE": {"on_each_member's_sign": {"agree": 3, "disagree": 0}, "on_each_pair's_order": {"agree": 3, "disagree": 0}}, "all methods": {"on_each_member's_sign": {"agree": 3, "disagree": 0}, "on_each_pair's_order": {"agree": 3, "disagree": 0}}, "r²SCAN+rVV10 against rev-vdW-DF2": {"on_each_member's_sign": {"agree": 3, "disagree": 0}, "on_each_pair's_order": {"agree": 3, "disagree": 0}, "mean_difference": 0.0767, "mean_absolute_difference_as_percent_of_the_mean_size": 5.1, "mean_absolute_difference_in_changes_between_members_as_percent_of_their_mean_size": 6.1}, "optB88-vdW against rev-vdW-DF2": {"on_each_member's_sign": {"agree": 3, "disagree": 0}, "on_each_pair's_order": {"agree": 3, "disagree": 0}, "mean_difference": 0.07, "mean_absolute_difference_as_percent_of_the_mean_size": 4.7, "mean_absolute_difference_in_changes_between_members_as_percent_of_their_mean_size": 12.1}, "RPBE against rev-vdW-DF2": {"on_each_member's_sign": {"agree": 3, "disagree": 0}, "on_each_pair's_order": {"agree": 3, "disagree": 0}, "mean_difference": 0.14, "mean_absolute_difference_as_percent_of_the_mean_size": 9.3, "mean_absolute_difference_in_changes_between_members_as_percent_of_their_mean_size": 6.1}}}]}